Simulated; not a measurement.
{"formula": "C16H12N6O2", "space_group": "P2_1/c", "property": "Bader charges", "method": {"name": "r²SCAN+rVV10, with Bader's analysis of the density", "program": "our DFT code", "known_error": "In our tests on over 100 crystals, our DFT code's and VASP's mean charges of an element differed by 0.01 e in the median, and by about 0.3 e at most, in perchlorates, where our DFT code's match a calculation with all the electrons."}, "notes": ["Sites are numbered by element in the order of the structure's list, and are given only where an element's atoms differ by 0.05 e or more.", "A Bader charge is not an oxidation state: in a salt it's usually smaller, and in an alloy it also counts how the atoms share the space.", "Our own script averages the atoms' charges, and gives any maximum of the density on a bond between two like atoms of a non-metal or metalloid to those atoms.", "The remaining notes are on the crystal's structure and ground state.", "In a crystal of molecules, the gap in r²SCAN+rVV10 was typically 35 to 45% narrower than by G₀W₀ in our tests."], "structure": {"cell": {"a": 4.68, "b": 27.832, "c": 5.457, "beta": 107.59}, "sites": [["C", "4e", -0.0166, 0.1968, 0.1984], ["C", "4e", 0.104, 0.6479, 0.7496], ["C", "4e", 0.1397, 0.1356, 0.961], ["C", "4e", 0.183, 0.1607, 0.1905], ["C", "4e", 0.2538, 0.7064, 0.5212], ["C", "4e", 0.3435, 0.0977, 0.9366], ["C", "4e", 0.3666, 0.509, 0.8915], ["C", "4e", 0.462, 0.5438, 0.7274], ["H", "4e", 0.0105, 0.2172, 0.3731], ["H", "4e", 0.1423, 0.6289, 0.9307], ["H", "4e", 0.2063, 0.5275, 0.9698], ["H", "4e", 0.2469, 0.0207, 0.2745], ["H", "4e", 0.4132, 0.7348, 0.5201], ["H", "4e", 0.3682, 0.1525, 0.3597], ["O", "4e", 0.289, 0.5488, 0.4827], ["N", "4e", 0.2983, 0.6826, 0.7422], ["N", "4e", 0.3084, 0.0724, 0.7125], ["N", "4e", 0.4205, 0.5852, 0.3737]], "relaxed_in": "r²SCAN+rVV10", "starting_structure": "a measured one from the Crystallography Open Database"}, "values": {"mean_charges_e": {"C": 0.42, "H": 0.09, "O": -0.8, "N": -1.04}, "charges_of_unlike_sites_e": {"C1": -0.03, "C2": 0.56, "C3": 0.01, "C4": -0.02, "C5": 0.54, "C6": 1.04, "C7": 0.05, "C8": 1.21, "N1": -1.3, "N2": -1.25, "N3": -0.59}, "mean_basin_volumes_Å3": {"C": 9.0, "H": 6.1, "O": 13.3, "N": 15.6}}, "ground_state": {"method": "r²SCAN+rVV10", "program": "our DFT code", "energy_above_hull_meV_per_atom": 301, "magnetic_order": "none"}, "notes_on_the_results": {"notes": ["The remaining notes are on the crystal's structure and ground state.", "Its volume ends 7% smaller than in the measured structure from which it began. The calculation leaves out thermal and zero-point expansion."]}, "run_times": {"this_property": ["Our DFT code, r²SCAN+rVV10 single point with Bader charges (72 atoms, 56 k-points): 60 s on 16 vCPUs (Intel Xeon)."]}}